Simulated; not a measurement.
{"property": "segregation of a dopant, solute or vacancy to a planar fault", "host": "Au", "host_structure": "fcc", "fault": "intrinsic stacking fault on (1 1 1)", "guest": "Ta on a site of Au", "series": ["Guests on sites of Au at the intrinsic stacking fault on (1 1 1) in fcc Au"], "definition": "A segregation energy is that of the cell with the guest at a site, less that with it at the reference, 13.1 Å from the fault's middle. A negative one means that the fault binds the guest.", "method": "r²SCAN, with plane waves and PAW, in a fixed periodic cell of 132 sites, in which the faults lie 26 Å apart and the guest 10.1 Å from its images. The learned potential PET-MAD, which knows no charge, relaxed 15 starts, with the guest or its neighbours pushed off each site. r²SCAN relaxed every atom, from each ideal site, keeping each start's symmetry. The plane waves faded out smoothly about a cutoff of 420 eV, with Gaussian smearing of 0.2 eV, and energies are taken to zero width. It was relaxed on 4×4×1 k-points, and its energy is on 6×6×2. The DFT code's search for lower electronic states ran on each final structure, on the coarser mesh, and included magnetic ones. PBEsol and RPBE repeated the main sites as single points on r²SCAN's structures, at 330 and 330 eV. The structures were scaled by 0.990 for PBEsol and 1.018 for RPBE, which brings the pure host to that functional's own volume. There is no spin–orbit coupling, and no vibration or temperature. Neighbours are listed out to 3.56 Å, or to 1.22 times the nearest one's distance if that is more.", "known_errors": "No segregation energy has been checked directly. The changes that they imply in an intrinsic fault's energy missed their check against four measured alloys of Cu and Ag, with 5 to 10% of solute: all fell, as measured, but the median error was 75% (8 mJ/m²), and the three of Cu fell too far. Wider or longer cells, or denser k-meshes, moved the energies of ten substitutional solutes in nonmagnetic elemental metals by 0.005 eV (5%) on average, and at most by 0.02. Larger cells weren't tried in compounds. A search with three times the starts and no symmetry changed one of 13 cases drawn at random, none of them an interstitial, by over 0.01 eV. That was Ni in TiN, by 0.06, which can leave its site in several directions. A metal's expansion is an estimate, corrected by the finer mesh's stress and a guessed stiffness, and can differ by 0.05 Å from its relaxed structure's.", "segregation_energy_on_the_site_nearest_the_fault's_middle_eV": {"r2SCAN": 0.085, "PBEsol": 0.068, "RPBE": 0.07}, "agreement": "The methods agree on the sign. They span 0.017, or 23% of their mean size.", "lowest_site_near_the_fault": {"height_ang": -5.98, "segregation_energy_eV": {"r2SCAN": 0.013, "PBEsol": 0.002, "RPBE": 0.011}}, "sites": [{"height_ang": -1.2, "segregation_energy_eV": {"r2SCAN": 0.085, "PBEsol": 0.068, "RPBE": 0.07}, "r2SCAN": {"without_the_guest": {"stacking": "hexagonal", "neighbours_ang": "6 Au at 2.916, 3 Au at 2.925, 3 Au at 2.935", "bader_charge_e": 0.0}, "neighbours_ang": "6 Au at 2.870, 6 Au at 2.879", "move_off_the_site_ang": 0.0, "bader_charge_e": 1.73, "segregation_on_the_coarser_mesh_eV": 0.048}}, {"height_ang": -3.59, "segregation_energy_eV": {"r2SCAN": 0.026, "PBEsol": 0.017, "RPBE": 0.022}, "r2SCAN": {"without_the_guest": {"stacking": "cubic", "neighbours_ang": "9 Au at 2.916, 3 Au at 2.925", "bader_charge_e": 0.0}, "neighbours_ang": "12 Au at 2.870", "move_off_the_site_ang": 0.0, "bader_charge_e": 1.72, "segregation_on_the_coarser_mesh_eV": 0.004}}, {"height_ang": -5.98, "segregation_energy_eV": {"r2SCAN": 0.013, "PBEsol": 0.002, "RPBE": 0.011}, "r2SCAN": {"without_the_guest": {"stacking": "cubic", "neighbours_ang": "12 Au at 2.917", "bader_charge_e": 0.0}, "neighbours_ang": "6 Au at 2.867, 6 Au at 2.871", "move_off_the_site_ang": 0.0, "bader_charge_e": 1.72, "segregation_on_the_coarser_mesh_eV": 0.007}}, {"height_ang": -10.74, "segregation_energy_eV": {"r2SCAN": 0.004}, "r2SCAN": {"without_the_guest": {"stacking": "cubic", "neighbours_ang": "12 Au at 2.916", "bader_charge_e": 0.0}, "neighbours_ang": "12 Au at 2.869", "move_off_the_site_ang": 0.0, "bader_charge_e": 1.72, "segregation_on_the_coarser_mesh_eV": 0.001}}, {"height_ang": -13.12, "role": "the reference", "stands_at_eV": 0.0, "r2SCAN": {"without_the_guest": {"stacking": "cubic", "neighbours_ang": "12 Au at 2.916", "bader_charge_e": 0.0}, "neighbours_ang": "12 Au at 2.869", "move_off_the_site_ang": 0.0, "bader_charge_e": 1.72}}], "change_in_the_fault's_energy_for_each_percent_of_those_sites_mJ_per_m2": {"about": "It's an estimate for dilute guests spread at random, with no segregation. One part sums the energies on the 6 atomic planes of Au nearest the fault, and is uncertain by about 0.7, from the reference alone. The other is from the fault's own stress, as each per cent changes the lattice by +0.001%, taken as alike along all axes.", "r2SCAN": 5.4, "its_parts": {"from_the_sites": 5.4, "from_the_lattice": 0.0}}, "relaxation_volume_at_the_reference_from_the_cell's_pressure_r2SCAN_ang3": 0.0, "clean_fault_r2SCAN": {"energy_mJ_per_m2": 30.8, "expansion_along_the_normal_ang": 0.04, "volume_for_each_site_ang3": 17.57}, "perfect_crystal_r2SCAN": {"space_group": "Fm-3m (225)", "unstrained_cell_to_which_the_indices_refer": {"a_ang": 4.124, "b_ang": 4.124, "c_ang": 4.124, "alpha": 90.0, "beta": 90.0, "gamma": 90.0}, "bulk_modulus_at_fixed_shape_and_sites_GPa": 154}, "structures_r2SCAN": {"about": "The atoms are those nearest the guest, in Å from it, with z along the fault's normal.", "cell_ang": [[8.749, -5.051, 0.0], [0.0, 10.103, 0.0], [0.0, 0.0, 26.241]], "at_a_height_of_-1.2_ang": ["Ta 0.000 0.000 0.000", "Au 1.425 2.491 0.000", "Au 2.870 -0.011 0.000", "Au -1.445 -2.480 0.000", "Au 1.445 -2.480 0.000", "Au -2.870 -0.011 0.000", "Au -1.425 2.491 0.000", "Au 1.433 0.827 -2.354", "Au 0.000 -1.654 -2.354", "Au -1.433 0.827 -2.354", "Au 1.427 0.824 2.363", "Au 0.000 -1.648 2.363", "Au -1.427 0.824 2.363", "Au -2.945 -1.700 -2.410", "Au 2.945 -1.700 -2.410", "Au 0.000 3.401 -2.410", "Au -2.947 -1.701 2.423", "Au 2.947 -1.701 2.423", "Au 0.000 3.403 2.423", "Au 0.000 0.000 4.800", "Au 4.363 2.519 0.000", "Au 0.000 -5.038 0.000", "Au -4.363 2.519 0.000", "Au 2.908 3.365 -2.390", "Au 4.368 0.835 -2.390", "Au -1.461 -4.201 -2.390", "Au 1.461 -4.201 -2.390", "Au -4.368 0.835 -2.390", "Au -2.908 3.365 -2.390", "Au 2.906 3.363 2.403"], "at_the_reference": ["Ta 0.000 0.000 0.000", "Au 1.435 0.828 -2.340", "Au -1.435 -0.828 2.340", "Au 1.435 -0.828 2.340", "Au 0.000 -1.657 -2.340", "Au 0.000 1.657 2.340", "Au -1.435 0.828 -2.340", "Au 1.436 2.487 0.000", "Au 2.871 0.000 0.000", "Au -1.436 -2.487 0.000", "Au 1.436 -2.487 0.000", "Au -2.871 0.000 0.000", "Au -1.436 2.487 0.000", "Au 2.953 1.705 2.408", "Au -2.953 -1.705 -2.408", "Au 0.000 -3.410 2.408", "Au 2.953 -1.705 -2.408", "Au -2.953 1.705 2.408", "Au 0.000 3.410 -2.408", "Au -4.365 -0.831 2.377", "Au 2.902 3.365 -2.377", "Au -2.902 -3.365 2.377", "Au 4.365 0.831 -2.377", "Au -1.463 -4.196 -2.377", "Au 2.902 -3.365 2.377", "Au 1.463 -4.196 -2.377", "Au 4.365 -0.831 2.377", "Au -4.365 0.831 -2.377", "Au -1.463 4.196 2.377", "Au -2.902 3.365 -2.377"]}, "run_times": ["r²SCAN relaxation of the perfect crystal, in the DFT code (1 atoms): 12 s on 8 vCPUs (AMD EPYC).", "r²SCAN relaxation of a fault, with single points of it and of the perfect crystal, in the DFT code (11 atoms): 203 s on 16 vCPUs (AMD EPYC).", "a search of a guest's sites and forms on the learned potential PET-MAD (132 atoms): 39 s on 16 vCPUs (Intel Xeon).", "r²SCAN runs of the wide cell without a guest, in the DFT code, 2 runs (132 atoms): 119 to 225 s each on 16 vCPUs (AMD EPYC, Intel Xeon 6975P-C).", "r²SCAN relaxation and single point of a guest at one site, in the DFT code, 5 runs (132 atoms): 1,276 to 1,728 s each on 16 vCPUs (AMD EPYC, Intel Xeon 6975P-C).", "PBEsol search for the perfect crystal's volume, in the DFT code (1 atoms): 5 s on 8 vCPUs (AMD EPYC).", "PBEsol single points on r²SCAN's structures, in the DFT code, 4 runs (132 atoms): 355 to 1,181 s each on 16 vCPUs (Intel Xeon, Intel Xeon 6975P-C).", "RPBE search for the perfect crystal's volume, in the DFT code (1 atoms): 5 s on 8 vCPUs (AMD EPYC).", "RPBE single points on r²SCAN's structures, in the DFT code, 4 runs (132 atoms): 463 to 1,430 s each on 16 vCPUs (AMD EPYC, AMD EPYC 9755, Intel Xeon 6975P-C, Intel Xeon Platinum 8488C)."]}